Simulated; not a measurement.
{"formula": "C12H34Gd2N2O26P4", "space_group": "P-1", "property": "electric field gradients and quadrupole couplings", "method": {"name": "r²SCAN+rVV10", "program": "dft", "known_error": "In our tests on 74 crystals, none a known magnet or with a U, 83 quadrupole couplings lay typically 10% from the measured ones, but small ones can be far off, and in four salts with nearly degenerate d orbitals Fe's Mössbauer splittings were mostly 1.6 to 3 times too large."}, "notes": ["The gradients are for atoms at rest. Vzz is the tensor's principal value of largest size. A coupling is the size of eQVzz/h, for the isotope's tabulated quadrupole moment Q (Stone, IAEA, INDC(NDS)-0833, 2021). A site's number counts its element's sites in the structure's order.", "Spin–orbit coupling is left out, which can move the gradients at and beside Gd. In our tests it moved some heavy elements' by next to nothing, and Bi's in Bi₂Se₃ by over half.", "The gradient at Gd is less sure than the known error says: in our tests on three metals, Gd's was 0.4 to 1.6 times the measured one.", "The gradients are those of the magnetic state, whose order, uneven filling of the orbitals or slight distortion can give a site a gradient or an asymmetry that the structure's symmetry forbids. Where it makes a site's atoms differ, the largest is given. An NQR line leaves out the hyperfine field of that order, which would split it.", "Our tests had no ²H, and no ¹⁴N in a molecule. Where water or a CH₃, NH₃ or NH₄ group turns, a measured coupling is an average, and can be far smaller.", "The remaining notes are on the crystal's structure and ground state.", "The gap in r²SCAN+rVV10 is typically 20 to 30% too narrow, by our tests.", "r²SCAN+rVV10 can choose the wrong magnetic order, or give one to a crystal that really has none."], "caution": "Some of these results are doubtful; see the notes after them.", "structure": {"cell": {"a": 9.333, "b": 9.57, "c": 9.572, "alpha": 106.84, "beta": 98.37, "gamma": 110.51}, "sites": [["N", "2i", 0.2397, 0.3311, 0.1878], ["H", "2i", 0.0462, 0.1092, 0.1244], ["H", "2i", 0.1074, 0.235, 0.9597], ["H", "2i", 0.1586, 0.1876, 0.3132], ["H", "2i", 0.1714, 0.3897, 0.2341], ["H", "2i", 0.2536, 0.896, 0.909], ["H", "2i", 0.2347, 0.6581, 0.8137], ["H", "2i", 0.3132, 0.2864, 0.9859], ["H", "2i", 0.3267, 0.4714, 0.4896], ["H", "2i", 0.3507, 0.07, 0.6637], ["H", "2i", 0.3831, 0.7929, 0.7979], ["H", "2i", 0.4255, 0.8245, 0.5588], ["H", "2i", 0.4003, 0.3217, 0.4553], ["H", "2i", 0.4352, 0.8229, 0.3951], ["H", "2i", 0.4356, 0.5515, 0.2845], ["H", "2i", 0.473, 0.7202, 0.1254], ["H", "2i", 0.4843, 0.3838, 0.2375], ["H", "2i", 0.494, 0.043, 0.7483], ["Gd", "2i", 0.0891, 0.7257, 0.3176], ["C", "2i", 0.0313, 0.4433, 0.4525], ["C", "2i", 0.0825, 0.0417, 0.5587], ["C", "2i", 0.1681, 0.1689, 0.1976], ["C", "2i", 0.226, 0.3248, 0.0283], ["C", "2i", 0.406, 0.432, 0.2879], ["C", "2i", 0.4184, 0.4387, 0.4493], ["P", "2i", 0.2433, 0.5154, 0.0118], ["P", "2i", 0.2624, 0.0304, 0.1493], ["O", "2i", 0.03, 0.327, 0.4873], ["O", "2i", 0.081, 0.48, 0.3474], ["O", "2i", 0.1063, 0.1582, 0.6734], ["O", "2i", 0.1523, 0.4733, 0.8506], ["O", "2i", 0.1586, 0.8878, 0.1798], ["O", "2i", 0.1815, 0.9833, 0.5269], ["O", "2i", 0.1882, 0.5962, 0.1382], ["O", "2i", 0.2401, 0.9937, 0.9753], ["O", "2i", 0.2704, 0.7585, 0.7951], ["O", "2i", 0.3614, 0.7891, 0.4553], ["O", "2i", 0.4227, 0.6204, 0.0304], ["O", "2i", 0.4361, 0.1043, 0.2378], ["O", "2i", 0.4629, 0.1248, 0.7279]], "relaxed_in": "r²SCAN+rVV10", "starting_structure": "a measured one from the Crystallography Open Database"}, "values": {"sites": {"N": {"Vzz_1e21_V_per_m2": -3.52, "asymmetry": 0.29, "Vzz_axis": "towards a neighbouring H", "isotope": "14N", "quadrupole_coupling_size_MHz": 1.74, "highest_NQR_line_MHz": 1.43}, "H1": {"Vzz_1e21_V_per_m2": 2.62, "asymmetry": 0.09, "isotope": "2H", "quadrupole_coupling_size_MHz": 0.181, "highest_NQR_line_MHz": 0.14}, "H2": {"Vzz_1e21_V_per_m2": 2.6, "asymmetry": 0.11, "isotope": "2H", "quadrupole_coupling_size_MHz": 0.179, "highest_NQR_line_MHz": 0.14}, "H3": {"Vzz_1e21_V_per_m2": 2.66, "asymmetry": 0.1, "isotope": "2H", "quadrupole_coupling_size_MHz": 0.184, "highest_NQR_line_MHz": 0.142}, "H4": {"Vzz_1e21_V_per_m2": 2.06, "asymmetry": 0.02, "isotope": "2H", "quadrupole_coupling_size_MHz": 0.143, "highest_NQR_line_MHz": 0.108}, "H5": {"Vzz_1e21_V_per_m2": 2.01, "asymmetry": 0.09, "isotope": "2H", "quadrupole_coupling_size_MHz": 0.139, "highest_NQR_line_MHz": 0.107}, "H6": {"Vzz_1e21_V_per_m2": 3.47, "asymmetry": 0.1, "isotope": "2H", "quadrupole_coupling_size_MHz": 0.24, "highest_NQR_line_MHz": 0.186}, "H7": {"Vzz_1e21_V_per_m2": 2.73, "asymmetry": 0.11, "isotope": "2H", "quadrupole_coupling_size_MHz": 0.188, "highest_NQR_line_MHz": 0.146}, "H8": {"Vzz_1e21_V_per_m2": 2.72, "asymmetry": 0.05, "isotope": "2H", "quadrupole_coupling_size_MHz": 0.188, "highest_NQR_line_MHz": 0.143}, "H9": {"Vzz_1e21_V_per_m2": 2.86, "asymmetry": 0.13, "isotope": "2H", "quadrupole_coupling_size_MHz": 0.198, "highest_NQR_line_MHz": 0.155}, "H10": {"Vzz_1e21_V_per_m2": 3.45, "asymmetry": 0.12, "isotope": "2H", "quadrupole_coupling_size_MHz": 0.238, "highest_NQR_line_MHz": 0.186}, "H11": {"Vzz_1e21_V_per_m2": 3.81, "asymmetry": 0.11, "isotope": "2H", "quadrupole_coupling_size_MHz": 0.264, "highest_NQR_line_MHz": 0.205}, "H12": {"Vzz_1e21_V_per_m2": 2.72, "asymmetry": 0.05, "isotope": "2H", "quadrupole_coupling_size_MHz": 0.188, "highest_NQR_line_MHz": 0.143}, "H13": {"Vzz_1e21_V_per_m2": 3.05, "asymmetry": 0.16, "isotope": "2H", "quadrupole_coupling_size_MHz": 0.211, "highest_NQR_line_MHz": 0.166}, "H14": {"Vzz_1e21_V_per_m2": 2.68, "asymmetry": 0.1, "isotope": "2H", "quadrupole_coupling_size_MHz": 0.185, "highest_NQR_line_MHz": 0.144}, "H15": {"Vzz_1e21_V_per_m2": 2.44, "asymmetry": 0.11, "isotope": "2H", "quadrupole_coupling_size_MHz": 0.169, "highest_NQR_line_MHz": 0.131}, "H16": {"Vzz_1e21_V_per_m2": 2.69, "asymmetry": 0.09, "isotope": "2H", "quadrupole_coupling_size_MHz": 0.186, "highest_NQR_line_MHz": 0.144}, "H17": {"Vzz_1e21_V_per_m2": 3.3, "asymmetry": 0.12, "isotope": "2H", "quadrupole_coupling_size_MHz": 0.228, "highest_NQR_line_MHz": 0.178}, "Gd": {"Vzz_1e21_V_per_m2": 10.8, "asymmetry": 0.45, "isotope": "155Gd", "quadrupole_coupling_size_MHz": 331, "highest_NQR_line_MHz": 171}, "C1": {"Vzz_1e21_V_per_m2": 3.78, "asymmetry": 0.28}, "C2": {"Vzz_1e21_V_per_m2": 3.73, "asymmetry": 0.29}, "C3": {"Vzz_1e21_V_per_m2": 3.82, "asymmetry": 0.08}, "C4": {"Vzz_1e21_V_per_m2": 4.05, "asymmetry": 0.08}, "C5": {"Vzz_1e21_V_per_m2": 3.83, "asymmetry": 0.18}, "C6": {"Vzz_1e21_V_per_m2": -0.81, "asymmetry": 0.92}, "P1": {"Vzz_1e21_V_per_m2": 2.97, "asymmetry": 0.71}, "P2": {"Vzz_1e21_V_per_m2": 2.41, "asymmetry": 0.79}, "O1": {"Vzz_1e21_V_per_m2": -12.3, "asymmetry": 0.45, "isotope": "17O", "quadrupole_coupling_size_MHz": 7.61, "highest_NQR_line_MHz": 2.2}, "O2": {"Vzz_1e21_V_per_m2": -10.9, "asymmetry": 0.7, "isotope": "17O", "quadrupole_coupling_size_MHz": 6.74, "highest_NQR_line_MHz": 1.87}, "O3": {"Vzz_1e21_V_per_m2": -12.7, "asymmetry": 0.37, "isotope": "17O", "quadrupole_coupling_size_MHz": 7.83, "highest_NQR_line_MHz": 2.29}, "O4": {"Vzz_1e21_V_per_m2": 7.78, "asymmetry": 0.29, "isotope": "17O", "quadrupole_coupling_size_MHz": 4.82, "highest_NQR_line_MHz": 1.42}, "O5": {"Vzz_1e21_V_per_m2": 8.05, "asymmetry": 0.05, "isotope": "17O", "quadrupole_coupling_size_MHz": 4.98, "highest_NQR_line_MHz": 1.49}, "O6": {"Vzz_1e21_V_per_m2": -10.7, "asymmetry": 0.78, "isotope": "17O", "quadrupole_coupling_size_MHz": 6.62, "highest_NQR_line_MHz": 1.82}, "O7": {"Vzz_1e21_V_per_m2": 8.1, "asymmetry": 0.09, "isotope": "17O", "quadrupole_coupling_size_MHz": 5.01, "highest_NQR_line_MHz": 1.5}, "O8": {"Vzz_1e21_V_per_m2": 11.2, "asymmetry": 0.71, "isotope": "17O", "quadrupole_coupling_size_MHz": 6.94, "highest_NQR_line_MHz": 1.93}, "O9": {"Vzz_1e21_V_per_m2": -12.5, "asymmetry": 0.86, "isotope": "17O", "quadrupole_coupling_size_MHz": 7.74, "highest_NQR_line_MHz": 2.09}, "O10": {"Vzz_1e21_V_per_m2": -14.1, "asymmetry": 0.75, "isotope": "17O", "quadrupole_coupling_size_MHz": 8.74, "highest_NQR_line_MHz": 2.41}, "O11": {"Vzz_1e21_V_per_m2": 11.3, "asymmetry": 0.64, "isotope": "17O", "quadrupole_coupling_size_MHz": 7.02, "highest_NQR_line_MHz": 1.97}, "O12": {"Vzz_1e21_V_per_m2": 8.0, "asymmetry": 0.2, "isotope": "17O", "quadrupole_coupling_size_MHz": 4.95, "highest_NQR_line_MHz": 1.47}, "O13": {"Vzz_1e21_V_per_m2": -11.5, "asymmetry": 0.88, "isotope": "17O", "quadrupole_coupling_size_MHz": 7.09, "highest_NQR_line_MHz": 1.91}}}, "ground_state": {"method": "r²SCAN+rVV10", "program": "dft", "energy_above_hull_meV_per_atom": 134, "magnetic_order": "ferromagnetic", "kind_of_order_is_decided_in_this_method": false}, "notes_on_the_results": {"notes": ["By Löwdin's projections, N's p orbital along the axis of Vzz holds 1.39 electrons, and the two across it 1.21 each on average. These counts move charge from anions to cations, so they compare only between sites with like neighbours, and to about 0.03 electron. In our tests an imbalance of under 0.2 electron followed the gradient poorly.", "Where the asymmetry is near 1, Vzz's sign and axis say little.", "The remaining notes are on the crystal's structure and ground state.", "The magnetic order is undecided, since the lowest states are too close to rank with confidence."]}, "run_times": {"this_property": ["r²SCAN+rVV10 single point with electric field gradients (80 atoms, 4×4×4 k-mesh, spin-polarised): 3.7 min on 16 vCPUs (AMD EPYC).", "r²SCAN+rVV10 single point (80 atoms, 4×4×4 k-mesh, spin-polarised): 4.5 min on 16 vCPUs (AMD EPYC).", "Together these used 2.2 vCPU-hours."]}}